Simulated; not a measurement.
{"series": "The Si vacancy on NbSi2 (C40)", "what_changes": "the face", "about": "These values are gathered from the members' own records, and the series may have further members that aren't given here. A pair of members is compared in the methods that have both. The methods disagree on it if two put it in opposite orders, each by more than any stated margin, and it's otherwise too close to tell if one is within that margin. Signs are counted likewise. A percentage is null where the mean size is within the margin. Agreement between methods doesn't show that they're right.", "quantities": [{"quantity": "its migration barrier in the easiest direction, in eV", "methods_and_checks": ["Plane-wave DFT, on the structures of each member's meta-GGA, which began from a learned potential's search. PBEsol and RPBE are single points. A migration barrier is the highest saddle of the lowest route found on which the defect advances without end, over the lowest form that has the same atoms, which needn't lie on that route. The faces are bare and relaxed, and are ideal cuts unless a note says otherwise. A plane's energy here is the mean of an ideal cut's two sides, so a single face of another plane can be lower. This method missed its lab check. The main method differed from 11 measured barriers of a metal's own adatom, on faces of Al, Cu, Ir, Rh and W, by 22% on average (9 too high), and gave no value for 1 more. Our limit for passing is 20%. Vacancies, formation energies and compounds' faces are unchecked."], "members": [{"note": "Its cell has 84 sites. Its face's top atoms have shifted, to a form that DFT puts under the ideal cut. In r²SCAN the Si adatom on (10-10) forms for under 0.15 eV, so in equilibrium this face wouldn't stay in this form.", "r²SCAN": 0.96, "PBEsol": 1.04, "RPBE": 0.92}, {"note": "Its cell has 192 sites. In r²SCAN the Si vacancy on (10-11) rests at 0 K as 2 × Si vacancy and Si adatom, which is 0.16 eV lower, and its barrier counts from there. From the route's own lowest form its barrier is 0.96 eV in r²SCAN. Its face's top atoms have shifted, to a form that DFT puts under the ideal cut. The potential's search left paths untried or unsettled that might be lower. In r²SCAN the Si adatom on (10-11) forms for under 0.15 eV, so in equilibrium this face wouldn't stay in this form.", "r²SCAN": 1.14, "PBEsol": 1.11, "RPBE": 1.05}, {"note": "Its cell has 72 sites. In r²SCAN the Si vacancy on (11-20) rests at 0 K as Si vacancy, Si on Nb's site and Nb on Si's site, which is 0.33 eV lower, and its barrier counts from there. From the route's own lowest form its barrier is 1.22 eV in r²SCAN. In r²SCAN the Si adatom on (11-20) forms for under 0.15 eV, so in equilibrium this face wouldn't stay as it was cut.", "r²SCAN": 1.55, "PBEsol": 1.38, "RPBE": 1.32}]}, {"quantity": "its activation energy in the easiest direction, with its effective formation from the bulk at the exact composition, in eV", "methods_and_checks": ["Plane-wave DFT, on the structures of each member's meta-GGA, which began from a learned potential's search. PBEsol and RPBE are single points. A migration barrier is the highest saddle of the lowest route found on which the defect advances without end, over the lowest form that has the same atoms, which needn't lie on that route. The faces are bare and relaxed, and are ideal cuts unless a note says otherwise. A plane's energy here is the mean of an ideal cut's two sides, so a single face of another plane can be lower. This method missed its lab check. The main method differed from 11 measured barriers of a metal's own adatom, on faces of Al, Cu, Ir, Rh and W, by 22% on average (9 too high), and gave no value for 1 more. Our limit for passing is 20%. Vacancies, formation energies and compounds' faces are unchecked."], "members": [{"member": "(10-10)", "note": "Its cell has 84 sites. Its face's top atoms have shifted, to a form that DFT puts under the ideal cut. In r²SCAN the Si adatom on (10-10) forms for under 0.15 eV, so in equilibrium this face wouldn't stay in this form.", "r²SCAN": 1.32, "PBEsol": 1.24, "RPBE": 1.23}, {"member": "(10-11), in a rearranged cut", "note": "Its cell has 192 sites. In r²SCAN the Si vacancy on (10-11) rests at 0 K as 2 × Si vacancy and Si adatom, which is 0.16 eV lower, and its barrier counts from there. From the route's own lowest form its barrier is 0.96 eV in r²SCAN. Its face's top atoms have shifted, to a form that DFT puts under the ideal cut. The potential's search left paths untried or unsettled that might be lower. In r²SCAN the Si adatom on (10-11) forms for under 0.15 eV, so in equilibrium this face wouldn't stay in this form.", "r²SCAN": 1.34, "PBEsol": 1.45, "RPBE": 1.36}, {"member": "(10-12)"}, {"member": "(11-20)", "note": "Its cell has 72 sites. In r²SCAN the Si vacancy on (11-20) rests at 0 K as Si vacancy, Si on Nb's site and Nb on Si's site, which is 0.33 eV lower, and its barrier counts from there. From the route's own lowest form its barrier is 1.22 eV in r²SCAN. In r²SCAN the Si adatom on (11-20) forms for under 0.15 eV, so in equilibrium this face wouldn't stay as it was cut.", "r²SCAN": 2.73, "PBEsol": 2.77, "RPBE": 2.55}]}]}